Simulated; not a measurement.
{"formula": "Ac2MgN2I2", "space_group": "I4/mmm", "property": "band gap", "method": {"name": "HSE06, without phonons or spin–orbit coupling, but for the values that name the coupling", "program": "dft", "known_error": "In our tests on 150 semiconductors to which it gave 1 to 4 eV, HSE06 missed the measured gap by 0.3 eV on average, and was up to about 1 eV too narrow in ionic ones."}, "notes": ["The change that spin–orbit coupling makes to the gap is from HSE06 made self-consistent with it.", "Coordinates of k are in the reciprocal axes of the conventional cell."], "structure": {"cell": {"a": 4.273, "c": 19.506}, "sites": [["Mg", "2a", 0, 0, 0], ["Ac", "4e", 0, 0, 0.418], ["N", "4c", 0, 0.5, 0], ["I", "4e", 0, 0, 0.1758]], "relaxed_in": "r²SCAN+rVV10", "starting_structure": "a calculated one from the Alexandria database"}, "values": {"band_gap_eV": 1.42, "gap_type": "indirect", "valence_top_at": "zone-boundary point k = (0.5, 0.5, 0.5)", "conduction_bottom_at": "zone-boundary point k = (0, 0, 1)", "least_direct_gap_eV": 1.98, "least_direct_gap_at": "zone-boundary point k = (0, 0, 1)", "band_gap_with_spin_orbit_eV": 1.44, "least_direct_gap_with_spin_orbit_eV": 1.93}, "ground_state": {"method": "r²SCAN+rVV10", "program": "dft", "energy_above_hull_meV_per_atom": 0, "band_gap_eV": 0.84, "band_gap_with_spin_orbit_eV": 0.86, "magnetic_order": "none"}, "run_times": {"this_property": ["HSE06 single point with band energies, 2 runs (7 atoms): 7 s (25 k-points, bands at 2 k-points) and 27 s (147 k-points, bands at 3 k-points) on 16 vCPUs (AMD EPYC).", "HSE06+SOC single point with band energies (7 atoms, 25 k-points, bands at 2 k-points): 2.7 min on 32 vCPUs (AMD EPYC).", "Together these used 95 vCPU-minutes."]}}